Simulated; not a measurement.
{"formula": "Sc3Ni2Si4", "space_group": "Pnma", "property": "plasma frequency and Fermi velocity", "method": {"name": "r²SCAN", "program": "The DFT code and BoltzTraP2 26.3.1", "known_error": "In our tests on 28 metals, its plasma frequencies missed the measured ones by 13% in the median and were mostly too high, most of all in the magnets Fe and FeSn, at 1.7 and 2.6 times the measured."}, "notes": ["BoltzTraP2 interpolated the bands from 1188 irreducible k-points. The sums over the Fermi surface are at 300 K, without spin–orbit coupling. The plasma frequency is Drude's, unscreened. All electrons are taken to have one mean free path λ, which isn't calculated. Correlations that make electrons heavier are left out."], "values": {"plasma_frequency_eV": 2.04, "rms_fermi_velocity_1e5_m_per_s": 2.52, "resistivity_times_mean_free_path_1e-16_ohm_m2": 32.4, "lowest_plasma_frequency_eV": 1.7, "highest_plasma_frequency_eV": 2.53, "resistivity_times_mean_free_path_along_best_axis_1e-16_ohm_m2": 21.7, "resistivity_times_mean_free_path_along_worst_axis_1e-16_ohm_m2": 43.7}, "structure": {"cell": {"a": 11.653, "b": 3.965, "c": 11.911}, "sites": [["Sc", "4c", 0.0187, 0.25, 0.1862], ["Sc", "4c", 0.2466, 0.25, 0.3497], ["Sc", "4c", 0.305, 0.25, 0.0799], ["Ni", "4c", 0.4111, 0.25, 0.5274], ["Ni", "4c", 0.4522, 0.25, 0.8654], ["Si", "4c", 0.0568, 0.25, 0.4668], ["Si", "4c", 0.1083, 0.25, 0.9371], ["Si", "4c", 0.1236, 0.25, 0.7343], ["Si", "4c", 0.3275, 0.25, 0.702]], "relaxed_in": "r²SCAN", "starting_structure": "a calculated one from the Materials Project"}, "ground_state": {"method": "r²SCAN", "program": "dft", "energy_above_hull_meV_per_atom": 0, "magnetic_order": "none"}, "notes_on_the_results": {"notes": ["The plasma frequency is 2.53 eV along b, 1.79 along a and 1.70 along c, with a root mean square of 2.04. On their own k-mesh, these sums have 0.38 states per eV and atom at the Fermi level.", "The resistivity times λ is 21.7 × 10⁻¹⁶ Ω m² along b, 42.2 along c and 43.7 along a, with a harmonic mean of 32.4."]}, "run_times": {"this_property": ["r²SCAN single point with band energies, 11 runs (36 atoms, 90 k-points): from 33 s (bands at 36 k-points) to 2.6 min (bands at 320 k-points) on 16 vCPUs (AMD EPYC), summing to 19 min.", "BoltzTraP2, band interpolation and Boltzmann transport, 5 runs (36 atoms, 14 bands): from 2 s (36 irreducible k-points) to 8 s (1,188 irreducible k-points) on 4 vCPUs (AMD EPYC), summing to 19 s.", "Together these used 5.1 vCPU-hours."]}}